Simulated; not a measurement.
{"formula": "SrRh2SnSb", "space_group": "P4/nmm", "property": "magnetic ground state among collinear orders", "method": {"name": "r²SCAN", "program": "dft", "known_error": "On metals with no moment on V to Ni or in an f shell in our tests, it told rightly whether a magnet has a net moment or is an antiferromagnet in 4 of 7, gave moments to 7 of 18 that have no magnetic order, and made weak magnets' moments several times too large. Its competing phases and elements may have used any of our builds. Put on one zero, their energies agreed within 0.13 meV per atom in nine of ten, but about one magnetic run in fifty ended in another state."}, "notes": ["The moments are spins alone, and a site's is that within a sphere whose radius is about 0.4 of its atom's shortest bond.", "A label such as Rh1 counts that element's sites, in the structure's order.", "The values with spin–orbit coupling rest on a further run, with no atom moved and the spins started along c. All the others leave it out."], "caution": "Some of these results are doubtful; see the notes after them.", "structure": {"origin_choice": 2, "cell": {"a": 4.489, "c": 10.916}, "sites": [["Sr", "2c", 0.25, 0.25, 0.2479], ["Rh", "2a", 0.75, 0.25, 0], ["Rh", "2c", 0.25, 0.25, 0.6326], ["Sn", "2b", 0.75, 0.25, 0.5], ["Sb", "2c", 0.25, 0.25, 0.8723]], "relaxed_in": "r²SCAN", "starting_structure": "a calculated one from the Open Quantum Materials Database"}, "values": {"magnetic_order": "antiferromagnetic", "kind_of_order_is_decided_in_this_method": false, "net_moment_μB_per_formula_unit": 0.0, "site_moments_μB": {"Rh1": [0.21, -0.21]}, "with_spin_orbit": {"sizes_of_spin_moments_μB": {"Rh": {"from": 0.0, "to": 0.24}}}, "without_it_on_the_same_k_points": {"sizes_of_spin_moments_μB": {"Rh": {"from": 0.01, "to": 0.25}}}, "list_of_orders": [{"order": "parallel spins", "energy_meV_per_magnetic_atom": 0}, {"order": "the ground state's order (spins opposed in all of the Rh1–Rh1 pairs at 10.87 Å)", "energy_meV_per_magnetic_atom": 0.3}, {"order": "no moments", "energy_meV_per_magnetic_atom": 5.0}]}, "ground_state": {"method": "r²SCAN", "program": "dft", "energy_above_hull_meV_per_atom": 0}, "notes_on_the_results": {"notes": ["By their coarse meshes of k-points, the list's energies can be several meV off.", "The magnetic order is undecided, since the lowest states are too close to rank with confidence. The values are for one of them. Spins are parallel out to 10.04 Å, and opposed in all of the Rh1–Rh1 pairs at 10.92 Å and in all at 11.37 Å. The spins form alternating (001) layers, 10.9 Å apart. DFT often gives a metal weak moments that the real one lacks, so this one's may not be real.", "This is the lowest state found from nine collinear starts. The list's distances and energies, per magnetic atom, are from rougher runs with fewer k-points, on the structure relaxed from parallel spins. With the two compared states relaxed and with the full k-points, this state lies 0.7 meV per magnetic atom below parallel spins. The atoms that count as magnetic here are half of the Rh."]}}